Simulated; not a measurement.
{"formula": "Ti5InSb2", "space_group": "I4/mcm", "property": "Bader charges", "method": {"name": "r²SCAN, with Bader's analysis of the density", "program": "our DFT code", "known_error": "In our tests on over 100 crystals, our DFT code's and VASP's mean charges of an element differed by 0.01 e in the median, and by about 0.3 e at most, in perchlorates, where our DFT code's match a calculation with all the electrons."}, "notes": ["Sites are numbered by element in the order of the structure's list, and are given only where an element's atoms differ by 0.05 e or more.", "A Bader charge is not an oxidation state: in a salt it's usually smaller, and in an alloy it also counts how the atoms share the space.", "Our own script averages the atoms' charges, and gives any maximum of the density on a bond between two like atoms of a non-metal or metalloid to those atoms.", "Electrons between the atoms, as in an electride, count as an atom's unless the density has a maximum there.", "The values leave out spin–orbit coupling."], "structure": {"cell": {"a": 10.531, "c": 5.373}, "sites": [["Ti", "4b", 0, 0.5, 0.25], ["Ti", "16k", 0.078, 0.2298, 0], ["In", "4a", 0, 0, 0.25], ["Sb", "8h", 0.1635, 0.6635, 0]], "relaxed_in": "r²SCAN", "starting_structure": "a calculated one from the Open Quantum Materials Database"}, "values": {"mean_charges_e": {"Ti": 0.94, "In": -1.27, "Sb": -1.72}, "charges_of_unlike_sites_e": {"Ti1": 0.85, "Ti2": 0.97}, "mean_basin_volumes_Å3": {"Ti": 13.1, "In": 25.1, "Sb": 29.1}}, "ground_state": {"method": "r²SCAN", "program": "our DFT code", "energy_above_hull_meV_per_atom": 0, "magnetic_order": "none"}, "run_times": {"this_property": ["Our DFT code, r²SCAN single point with Bader charges (16 atoms, 320 k-points): 49 s on 4 vCPUs (AMD EPYC)."]}}